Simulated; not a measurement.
{"formula": "MgGa2S4", "space_group": "I-42m", "property": "orbital make-up of the electronic states", "method": {"name": "r²SCAN, with Löwdin's projections of the states", "program": "our DFT code", "known_error": "In our tests on 61 crystals, our DFT code and VASP agreed within 0.05 eV on a centre and 1 point on a share nine times in ten, but another choice of orbitals often changes a share by 10 to 60% of itself, and typically moves a centre by 0.1 eV, or by 0.3 for an early metal's d and 0.7 for a metal's p."}, "notes": ["Our DFT code projects the states on free atoms' orbitals, made orthogonal by Löwdin's method, and our own script averages over energy, so counts and shares are approximate.", "A shell's centre is the mean energy of the middle 80% of its filled states, over all its element's atoms, and its marks are the means around their 10% and 90% points. Its count includes its share of the bonds, so a formally empty shell has one too.", "Energies are from the valence-band top, and states are counted down to −17 eV. A shell may have gaps between its marks, so its centre is a mean and needn't be a level. Weight in a distant band can pull a mark far out, and the centre too.", "The shares of the highest filled and the lowest empty state are means over any states that are degenerate with them. Those within 0.3 eV can differ, since a flatter band nearby can outweigh that state.", "The rest of the states lies in shells that aren't named, such as most elements' outer s, or in no orbital, as between the atoms. Most metals' empty p shells aren't projected on, so their neighbours' counts and shares take in part of that weight.", "The remaining notes are on the crystal's structure and ground state.", "The gap in r²SCAN is typically 20 to 30% too narrow, by our tests."], "structure": {"cell": {"a": 5.195, "c": 11.398}, "sites": [["Mg", "2a", 0, 0, 0], ["Ga", "4d", 0, 0.5, 0.25], ["S", "8i", 0.2357, 0.2357, 0.3702]], "relaxed_in": "r²SCAN", "starting_structure": "a calculated one from the Alexandria database"}, "values": {"filled_shells": {"Ga 4s": {"electrons_per_atom": 1.0, "centre_eV": -7.34, "lower_mark_eV": -13.0, "upper_mark_eV": -4.5}, "Ga 4p": {"electrons_per_atom": 1.7, "centre_eV": null, "lower_mark_eV": null, "upper_mark_eV": -1.9}, "S 3p": {"electrons_per_atom": 4.8, "centre_eV": -2.15, "lower_mark_eV": -4.9, "upper_mark_eV": -0.4}}, "shares_within_0.3_eV_of_the_valence_band_top_percent": {"S 3p": 96, "Ga 4p": 1, "the rest": 3}, "shares_within_0.3_eV_of_the_conduction_band_bottom_percent": {"Ga 4s": 41, "S 3p": 23, "Ga 4p": 2, "the rest": 35}, "shares_of_the_highest_filled_state_percent": {"S 3p": 97, "Ga 4p": 1, "the rest": 2}, "shares_of_the_lowest_empty_state_percent": {"Ga 4s": 42, "S 3p": 20, "the rest": 38}}, "ground_state": {"method": "r²SCAN", "program": "our DFT code", "energy_above_hull_meV_per_atom": 23, "magnetic_order": "none"}, "notes_on_the_results": {"notes": ["Part of Ga 4p lies far down, among the s bands, which pull its lower mark down to −12.4 eV, and can pull its centre too, which comes out at −5.87 eV, so neither is given as a value.", "The remaining notes are on the crystal's structure and ground state.", "The crystal lies 23 meV per atom above another structure of this formula, one from the Materials Project in space group C2/c."]}, "run_times": {"this_property": ["Our DFT code, r²SCAN single point with density of states (7 atoms, 6×6×6 k-mesh, 12×12×12 k-mesh for the density of states): 11 s on 16 vCPUs (AMD EPYC)."]}}